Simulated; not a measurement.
{"formula": "RhCu5Au2", "space_group": "I4/mmm", "property": "relaxed structure and formation energy", "method": {"name": "r²SCAN", "program": "dft", "known_error": "On alloys and other crystals with few anions or none in our tests, it missed measured formation enthalpies by 0.05 eV per atom and volumes by 1.5% on average. Its competing phases and elements may have used any of our builds. Put on one zero, their energies agreed within 0.13 meV per atom in nine of ten, but about one magnetic run in fifty ended in another state."}, "notes": ["A learned potential took the relaxation's first steps, and DFT finished it. No distortion of lower symmetry was looked for, except any that an order of spins or orbitals brings, so the crystal may be unstable against one.", "The values with spin–orbit coupling rest on a further run, with no atom moved. All the others leave it out.", "The hull is built from a list of measured and predicted phases of these elements, in the same method. Most of those were relaxed by a learned potential and then loosely by DFT, which in a few left the potential's cell as it was.", "In our tests the cohesive energies of 22 transition metals missed by 0.4 eV per atom on average, and a compound carries its elements' errors in proportion.", "The states at the Fermi level are averaged over about 0.1 eV.", "A label such as Cu1 counts that element's sites, in the structure's order.", "The formation energy is relative to fcc Rh, fcc Cu and fcc Au.", "Our list of phases has no other structure of this formula, so none was compared."], "values": {"formation_energy_eV_per_atom": -0.008, "energy_above_hull_meV_per_atom": 30, "cohesive_energy_eV_per_atom": 3.98, "band_gap_eV": 0.0, "states_at_fermi_level_per_eV_per_atom": 0.26, "unenhanced_sommerfeld_coefficient_mJ_per_K2_per_mol_of_atoms": 0.61, "density_g_per_cm3": 12.67, "volume_Å3_per_atom": 13.34, "magnetic_order": "none", "formation_energy_with_spin_orbit_eV_per_atom": -0.016, "band_gap_with_spin_orbit_eV": 0.0, "states_at_fermi_level_with_spin_orbit_per_eV_per_atom": 0.25, "dimensions_of_bonding": 3, "is_polar": false, "nearest_neighbours_Å": {"Cu–Cu": 2.54, "Rh–Cu": 2.54, "Cu–Au": 2.69}, "neighbours": {"Rh": "12 Cu (8 at 2.54 and 4 at 2.78 Å) [cuboctahedron]", "Cu1": "8 Cu at 2.54 Å and 4 Rh at 2.78 Å [cuboctahedron]", "Cu2": "2 Rh at 2.54 Å, 6 Cu (2 at 2.54 and 4 at 2.78 Å) and 4 Au (2 at 2.69 and 2 at 2.71 Å) [cuboctahedron]", "Au": "8 Cu (4 at 2.69 and 4 at 2.71 Å) and 4 Au at 2.78 Å [cuboctahedron]"}, "shortest_distances_of_other_pairs_Å": {"Rh–Au": 3.43, "Rh–Rh": 3.93}, "lowest_mixture_of_other_formulas": [{"formula": "Cu3Au", "space_group": "Pm-3m", "share_of_atoms": 0.75, "formation_energy_eV_per_atom": -0.041, "structure_is_from": "the Materials Project"}, {"formula": "CuAu", "space_group": "P4/mmm", "share_of_atoms": 0.125, "formation_energy_eV_per_atom": -0.055, "structure_is_from": "the Materials Project"}, {"formula": "Rh", "share_of_atoms": 0.125}], "energy_above_that_mixture_meV_per_atom": 30}, "structure": {"cell": {"a": 3.934, "c": 13.791}, "sites": [["Rh", "2a", 0, 0, 0], ["Cu", "2b", 0, 0, 0.5], ["Cu", "8g", 0, 0.5, 0.1162], ["Au", "4e", 0, 0, 0.2487]], "relaxed_in": "r²SCAN", "before_relaxation": {"source": "a calculated one from the Alexandria database", "space_group": "I4/mmm", "cell": {"a": 4.008, "c": 13.792}, "sites": [["Rh", "2a", 0, 0, 0], ["Cu", "2b", 0, 0, 0.5], ["Cu", "8g", 0, 0.5, 0.1161], ["Au", "4e", 0, 0, 0.2489]]}}, "notes_on_the_results": {"notes": ["No lower state came from starting with parallel or opposed spins.", "Its electrons could fill whole bands, but these overlap the next by at least 1.27 eV."]}, "run_times": {"relaxation_and_ground_state": ["The learned potential PET-MAD, first guess at the structure, which DFT may not use (8 atoms): 15 s on 4 vCPUs (AMD EPYC).", "r²SCAN single point, 9 runs: from 8 s (8 atoms, 576 k-points, light settings) to 32 s (16 atoms, 196 k-points, spin-polarised, light settings) on 4 vCPUs (AMD EPYC), summing to 2.2 min.", "r²SCAN single point, 2 runs (16 atoms, spin-polarised, light settings): 13 s (200 k-points) and 25 s (288 k-points) on 16 vCPUs (AMD EPYC).", "r²SCAN relaxation (8 atoms, 400 k-points, 7 steps): 20 s on 4 vCPUs (AMD EPYC).", "r²SCAN single point with band energies (8 atoms, 400 k-points, bands at 184 k-points): 24 s on 4 vCPUs (AMD EPYC).", "r²SCAN single point with density of states (8 atoms, 243 k-points, 1,944-point k-mesh for the density of states): 19 s on 4 vCPUs (AMD EPYC).", "r²SCAN+SOC single point with density of states (8 atoms, 243 k-points, 1,944-point k-mesh for the density of states): 20 s on 16 vCPUs (AMD EPYC).", "Together these used 30 vCPU-minutes."]}}